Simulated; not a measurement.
{"formula": "Y8IrGe3Te4", "space_group": "R-3m", "property": "Mössbauer parameters", "of": {"nucleus": "193Ir"}, "method": {"name": "r²SCAN+rVV10", "program": "dft", "known_error": "These runs use's own PAW data, which differ from the ground state's."}, "notes": ["Spin–orbit coupling is left out, which can move the gradients at and beside Ir and Te. In our tests it moved some heavy elements' by next to nothing, and Bi's in Bi₂Se₃ by over half."], "structure": {"cell": {"a": 8.397, "c": 21.337}, "sites": [["Y", "6c", 0, 0, 0.26], ["Y", "18h", 0.1639, 0.8361, 0.0716], ["Ir", "3a", 0, 0, 0], ["Ge", "9e", 0.5, 0, 0], ["Te", "3b", 0, 0, 0.5], ["Te", "9d", 0.5, 0, 0.5]], "relaxed_in": "r²SCAN+rVV10", "starting_structure": "a calculated one from the Alexandria database"}, "values": {"sites": {"Ir": {"isomer_shift_mm_per_s": 3.24, "quadrupole_splitting_mm_per_s": -0.37, "Vzz_1e21_V_per_m2": -2.39, "asymmetry": 0, "Vzz_axis": "along c"}}}, "ground_state": {"method": "r²SCAN+rVV10", "program": "dft", "energy_above_hull_meV_per_atom": 50, "magnetic_order": "none"}, "notes_on_the_results": {"notes": ["The parameters are for atoms at rest. Velocities are for the γ ray of 73 keV. The splitting has the sign of eQVzz, for the ground level's tabulated quadrupole moment Q of +751 mb (Stone, IAEA, INDC(NDS)-0833, 2021).", "At Ir, a coarser mesh of k-points changes the quadrupole splitting by 0.08 mm/s.", "By Löwdin's projections in the DFT code, Ir's d orbitals hold 8.30 electrons, and dxy + dx²−y² − (dxz + dyz)/2 − dz² is −0.02, with z along the axis of Vzz. These counts move charge from anions to cations, so they compare only between sites with like neighbours, and to about 0.03 electron. A positive imbalance makes Vzz more positive, but uneven p orbitals, which aren't counted, often outweigh it.", "The isomer shift is against Ir metal, from the density at the nucleus by a straight line that is fitted to the measured shifts of 7 sites. So few sites make the known error itself unsure, and five of them are complex ions, which we calculated in salts of our own choice."]}, "run_times": {"this_property": ["r²SCAN+rVV10 single point with electric field gradients (16 atoms, 448 k-points): 5.6 min on 4 vCPUs (Intel Xeon).", "r²SCAN+rVV10 single point with electric field gradients on a coarser k-mesh as a check (16 atoms, 6×6×6 k-mesh): 61 s on 4 vCPUs (Intel Xeon).", "r²SCAN+rVV10 single point (16 atoms, 8×8×8 k-mesh): 40 s on 16 vCPUs (Intel Xeon).", "Together these used 37 vCPU-minutes."]}}